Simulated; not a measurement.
{"formula": "SrPd2Al5", "space_group": "Immm", "property": "relaxed structure and formation energy", "method": {"name": "r²SCAN", "program": "dft", "known_error": "On alloys and other crystals with few anions or none in our tests, it missed measured formation enthalpies by 0.05 eV per atom and volumes by 1.5% on average. Its competing phases and elements may have used one too. Put on one zero, their energies agreed within 0.13 meV per atom in nine of ten, but about one magnetic run in fifty ended in another state."}, "notes": ["A learned potential took the relaxation's first steps, and DFT finished it. No distortion of lower symmetry was looked for, except any that an order of spins or orbitals brings, so the crystal may be unstable against one.", "The hull is built from a list of measured and predicted phases of these elements, in the same method. Most of those were relaxed by a learned potential and then loosely by DFT, which in a few left the potential's cell as it was.", "In our tests the cohesive energies of 22 transition metals missed by 0.4 eV per atom on average, and a compound carries its elements' errors in proportion.", "The states at the Fermi level are averaged over about 0.1 eV.", "A label such as Al1 counts that element's sites, in the structure's order.", "The formation energy is relative to fcc Sr (ferromagnetic in r²SCAN, unlike the real metal; the moments lower that metal by about 8 meV per Sr atom), fcc Pd (ferromagnetic in r²SCAN, unlike the real metal; the moments lower that metal by about 10 meV per Pd atom) and fcc Al.", "Our list of phases has no other structure of this formula, so none was compared."], "structure": {"cell": {"a": 4.11, "b": 7.346, "c": 10.009}, "sites": [["Sr", "2a", 0, 0, 0], ["Pd", "4j", 0.5, 0, 0.2612], ["Al", "2d", 0.5, 0, 0.5], ["Al", "8l", 0, 0.1876, 0.346]], "relaxed_in": "r²SCAN", "before_relaxation": {"source": "a calculated one from the Open Quantum Materials Database", "space_group": "Immm", "cell": {"a": 4.112, "b": 7.372, "c": 10.077}, "sites": [["Sr", "2a", 0, 0, 0], ["Pd", "4j", 0.5, 0, 0.2608], ["Al", "2d", 0.5, 0, 0.5], ["Al", "8l", 0, 0.1885, 0.3475]]}}, "values": {"formation_energy_eV_per_atom": -0.655, "energy_above_hull_meV_per_atom": 0, "cohesive_energy_eV_per_atom": 4.15, "band_gap_eV": 0.0, "states_at_fermi_level_per_eV_per_atom": 0.29, "unenhanced_sommerfeld_coefficient_mJ_per_K2_per_mol_of_atoms": 0.69, "density_g_per_cm3": 4.78, "volume_Å3_per_atom": 18.89, "magnetic_order": "none", "dimensions_of_bonding": 3, "is_polar": false, "nearest_neighbours_Å": {"Pd–Al": 2.39, "Sr–Pd": 3.33}, "neighbours": {"Sr": "4 Pd at 3.33 Å, 14 Al (8 at 3.44, 2 at 3.67 and 4 at 3.73 Å) and 2 Sr at 4.11 Å", "Pd": "7 Al (1 at 2.39, 2 at 2.53 and 4 at 2.62 Å) and 2 Sr at 3.33 Å", "Al1": "2 Pd at 2.39 Å (180° apart), 8 Al at 2.92 Å and 2 Sr at 3.67 Å", "Al2": "3 Pd (1 at 2.53 and 2 at 2.62 Å), 6 Al at 2.76 to 3.08 Å and 3 Sr (2 at 3.44 and 1 at 3.73 Å)"}, "lowest_mixture_of_other_formulas": [{"formula": "Sr2Pd3Al9", "space_group": "C2/c", "share_of_atoms": 0.685, "formation_energy_eV_per_atom": -0.597, "structure_is_from": "Alexandria"}, {"formula": "Sr2Pd9Al16", "space_group": "Immm", "share_of_atoms": 0.293, "formation_energy_eV_per_atom": -0.74, "structure_is_by_analogy": true}, {"formula": "SrPdAl2", "space_group": "Cmcm", "share_of_atoms": 0.022, "formation_energy_eV_per_atom": -0.665, "structure_is_by_analogy": true}], "energy_above_that_mixture_meV_per_atom": -14}, "notes_on_the_results": {"notes": ["The relaxed crystal is itself among the listed phases, one from OQMD.", "No moments survive from a start with parallel spins."]}, "run_times": {"relaxation_and_ground_state": ["The learned potential PET-MAD, first guess at the structure, which DFT may not use (8 atoms): 16 s on 4 vCPUs (Intel Xeon).", "r²SCAN single point, 4 runs (8 atoms): from 9 s (72 k-points, spin-polarised) to 14 s (576 k-points) on 4 vCPUs (AMD EPYC), summing to 44 s.", "r²SCAN relaxation (8 atoms, 288 k-points, 5 steps): 5 s on 16 vCPUs (AMD EPYC).", "r²SCAN single point with band energies (8 atoms, 288 k-points, bands at 244 k-points): 12 s on 16 vCPUs (AMD EPYC).", "Together these used 8.5 vCPU-minutes."]}}